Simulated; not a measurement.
{"formula": "InTe", "space_group": "Fm-3m", "property": "relaxed structure and ground state", "method": {"name": "SCAN", "program": "VASP 6.6.1", "in_general": "The crystal is relaxed with density functional theory in VASP, a plane-wave PAW code, using SCAN, a meta-GGA functional, with spin. DFT starts from a learned potential's guess (PET-MAD or PET-OMat) where that lies near the starting structure, and from the starting structure too where the guess goes far. A few collinear magnetic orders are tried wherever a moment survives, and the relaxation keeps the starting symmetry unless such an order lowers it. All this is at 0 K, for perfectly ordered crystals, without zero-point energy, spin–orbit coupling, a Hubbard U or long-range dispersion forces. VASP gives the energies, forces and stresses, and our own optimiser moves the atoms and the cell, with the stress corrected for the finite cutoff."}, "values": {"volume_Å3_per_atom": 29.85, "density_g_per_cm3": 6.74, "formation_energy_eV_per_atom": -0.325, "band_gap_eV": 0.0, "magnetic_order": "none"}, "structure": {"cell": {"a": 6.204}, "sites": [["In", "4a", 0, 0, 0], ["Te", "4b", 0.5, 0.5, 0.5]], "relaxed_in": "SCAN", "starting_structure": "a measured one from the Crystallography Open Database", "before_relaxation": {"space_group": "Fm-3m", "cell": {"a": 6.16}, "sites": [["In", "4a", 0, 0, 0], ["Te", "4b", 0.5, 0.5, 0.5]]}}, "measured": ["Measured at an unlisted temperature: a = 6.160 Å (Science 147, 1569, 1965; COD 1539306). That crystal was made under high pressure. The relaxed volume is 2.2% larger."], "notes_on_the_results": {"notes": ["Relaxed InTe: space group Fm-3m, 2 atoms in the primitive cell, 29.85 Å³ per atom, 6.74 g/cm³", "Neighbours: In has 6 Te at 3.10 Å [InTe₆ octahedron]. Te has 6 In at 3.10 Å.", "Formation energy: −0.325 eV per atom, from tetragonal In (space group I4/mmm) and trigonal Te (space group P3_121).", "Magnetism: no moments survive from a start with parallel spins.", "Band gap (SCAN): none, so it is a metal. The density of states at the Fermi level, averaged over about 0.1 eV, is 0.47 per eV per atom."]}, "run_times": {"this_calculation": ["VASP, SCAN single point (2 atoms, 4×4×4 k-mesh, spin-polarised, light settings): 32 s on 4 vCPUs (AMD EPYC).", "The learned potential PET-OMat, finite-difference Hessian to precondition DFT's relaxation, 2 runs (2 atoms): 9 to 10 s each on 4 vCPUs (AMD EPYC).", "VASP, SCAN relaxation, 2 runs (2 atoms, 3 steps): 99 s (9×9×9 k-mesh) and 3.9 min (12×12×12 k-mesh) on 4 vCPUs (AMD EPYC).", "VASP, SCAN single point with band energies (2 atoms, 9×9×9 k-mesh, bands at 72 k-points): 97 s on 4 vCPUs (AMD EPYC).", "Together these used 32 vCPU-minutes."]}}